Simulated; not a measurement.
{"formula": "Bi4Te3Se3", "space_group": "R3m", "property": "band gap under pressure", "method": {"name": "r²SCAN+rVV10, from cells of slightly less and more volume with the shape and atoms relaxed, at 0 K", "program": "dft", "known_error": "In our tests of r²SCAN on nine mostly stiff crystals without moments, the gap's dE/d ln V was on average 1.0 eV from the measured one and its dE/dP 7 meV per GPa, though a soft crystal's error per GPa can be many times that."}, "notes": ["Its molecules, chains or layers are only weakly bound to one another, so the modulus, and any slope per GPa, is rough.", "The remaining notes are on the crystal's structure and ground state.", "The ground state's two gaps alone don't show whether spin–orbit coupling has inverted the bands.", "Without spin–orbit coupling, the gap in r²SCAN+rVV10 of a compound of Pb, Bi or Po can be far wider than the real one, as it is in PbTe and Bi₂Te₃.", "With spin–orbit coupling a gap in r²SCAN+rVV10 is usually too narrow, unless the bands are inverted, so it needn't be nearer the real one than the gap without."], "caution": "Some of these results are doubtful; see the notes after them.", "values": {"gap_slope_with_pressure_meV_per_GPa": -116, "gap_slope_with_log_volume_eV": 3.36, "least_direct_gap_slope_with_log_volume_eV": 3.36, "hydrostatic_bulk_modulus_GPa": 29.0}, "structure": {"cell": {"a": 4.264, "c": 60.931}, "sites": [["Bi", "3a", 0, 0, 0], ["Bi", "3a", 0, 0, 0.1012], ["Bi", "3a", 0, 0, 0.4961], ["Bi", "3a", 0, 0, 0.6054], ["Te", "3a", 0, 0, 0.1919], ["Te", "3a", 0, 0, 0.6957], ["Te", "3a", 0, 0, 0.9095], ["Se", "3a", 0, 0, 0.3024], ["Se", "3a", 0, 0, 0.4101], ["Se", "3a", 0, 0, 0.7985]], "relaxed_in": "r²SCAN+rVV10", "starting_structure": "a calculated one from the Materials Project"}, "ground_state": {"method": "r²SCAN+rVV10", "program": "dft", "energy_above_hull_meV_per_atom": 1, "band_gap_eV": 0.46, "band_gap_with_spin_orbit_eV": 0.15, "magnetic_order": "none"}, "notes_on_the_results": {"notes": ["With 2% less and more volume (steps of 0.02 in ln V), and the shape and atoms relaxed, the pressure changes by +0.65 and −0.51 GPa, which is a bulk modulus of 29.0 GPa. Each 1% of volume changes a by 0.16% and c by 0.68%.", "The r²SCAN+rVV10 gap changes by −68 meV when squeezed and by +67 meV when stretched, so dE/d ln V is 3.36 eV and dE/dP is −116.1 meV per GPa.", "The gap stays direct, so the least direct gap has nearly the same slope.", "Spin–orbit coupling more than halves the gap in r²SCAN+rVV10, so these values, which leave it out, may be far off."]}, "run_times": {"this_property": ["r²SCAN+rVV10 relaxation in a fixed cell, 5 runs (10 atoms, 169 k-points): from 30 s (3 steps) to 2.3 min (6 steps) on 16 vCPUs, summing to 6.5 min.", "r²SCAN+rVV10 single point with band energies, 3 runs (10 atoms, 100 k-points, bands at 15 k-points): 29 to 39 s each on 4 vCPUs (AMD EPYC), summing to 1.8 min.", "Together these used 1.8 vCPU-hours."]}}